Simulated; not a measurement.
{"material": "Dy on ZnSe(110)", "family": "semiconductors under one contact", "design": {"semiconductor": "ZnSe", "face": "(110)", "contact": "Dy"}, "name": "Dy on ZnSe(110)", "semiconductor": "ZnSe", "semiconductor_face": "(110)", "contact": "Dy", "contact_structure": "hcp", "contact_space_group": "P6_3/mmc", "spin": "none, so any magnetic order is left out", "terminating_element": null, "segregated_element": null, "method": "Periodic cells of alternating semiconductor and contact, each with two interfaces and its own orientation of the contact, which takes the strain. The learned potential PET-MAD chose each cell's endings and arrangement. Our DFT code then relaxed all but the semiconductor's middle in r²SCAN (PAW, 480 eV). A barrier joins r²SCAN's Fermi level to the bulk's HSE06 band edges through the electrostatic potential in that middle, with spin–orbit coupling in the valence edge. It and the interface energy are means of the cell's two interfaces. The interface energy is against the bulk semiconductor and the strained contact, whose strain energy is the learned potential's, at the chemical potentials given, which are in the middle of any range that is left free, and against the pure element for any added atoms. That with no reservoir has each cell at the potentials that favour it least, of those that the two crystals allow. A relaxation has settled once its forces are under 0.12 eV/Å and the next step promises under 0.03 eV, or once they are under 0.35 eV/Å and two steps have gained under 0.03 eV.", "check_against_measurements": {"summary": "The calculated electron barriers were compared with 84 published values, for cleanly laid metals and a few silicides on 16 semiconductors, and their difference between two semiconductors under one contact was 0.42 eV off (root mean square), or 0.38 eV without two partly finished cases. Diamond, SiC, GaN and ZnO were then set aside, as their barriers had been 0.6 to 1.2 eV off in separate checks of changing the contact, and on the other eleven it was 0.30 eV off, against 0.58 eV for predicting none, with barriers that were 0.16 eV too low on average, and nearly 0.4 eV on ZnS, ZnTe and CdTe. The difference between two contacts on one III–V crystal was worse than predicting none, and so was that between two nitrides or other such compounds on Si or Ge. On Ge, counting a later comparison, six of the seven contacts that were calculated under 0.35 eV measure 0.49 to 0.60. The ordered alloys, InAs, GaSb, AlSb, AlP, BP, BAs, BeTe, CdSe, the polar faces of CdS, compound contacts on any of these but Si and Ge, hole barriers, interface energies and the effect of changing the face are unchecked.", "properties": {"electron barrier": {"bar": "missed, with an error in a change of 0.42 eV, against a bar of 0.40 and 1.50 for predicting no change, once two partly finished cases are counted", "least_change_taken_as_resolved": "0.45 eV"}}, "failed": {"a barrier's change between two contacts on one III–V crystal": "an error in a change of 0.22 eV, against a bar of 0.40 and 0.17 for predicting no change", "a barrier's change between two nitrides or other such compounds on Si or Ge": "an error in a change of 0.36 eV, against a bar of 0.40 and 0.26 for predicting no change"}}, "known_limit": "Where our DFT code holds a lanthanide's 4f shell in the core, it uses pslibrary's PAW files with an added f projector. That projector was set by agreement with VASP, so a repeat in VASP isn't wholly independent.", "notes": ["the 4f electrons of Dy are held in the core, as for a trivalent atom", "every interface is clean and at 0 K; the search lets the outer 3 to 4 Å of each crystal mix, which for a reactive metal can take up most or all of the contact, as that may be only 11 Å thick", "the search is short and can miss the lowest arrangement, and the barriers have no image lowering or band bending", "the k-mesh is shifted to leave out the zone's centre, so states at a band's very edge aren't sampled; a negative barrier means that the Fermi level lies in the band, and its size is rough", "VASP supplied the band edges' small steps from the k-mesh to the true extrema, and the spin–orbit shift", "the learned potential was given Y in place of Dy"], "caution": "Some of these results are doubtful; see the notes after them.", "electron_barrier_eV": 0.17, "hole_barrier_eV": 2.12, "hse06_band_gap_eV": 2.29, "interface_energy_J_per_m2": -4.34, "interface_energy_with_no_reservoir_J_per_m2": -3.29, "values_are": "means over the cells", "cells_without_a_result": 0, "barrier_standard_error_eV": 0.65, "barrier_standard_error_is": "from the difference between a cell's two interfaces", "chemical_potentials_against_the_elements_eV": {"Zn": -0.85, "Se": -0.85, "Dy": 0.0}, "cells": [{"contact_face": "(10-11)", "contact_strains_percent": [4.4, -6.7], "area_angstrom2": 45.4, "formula": "Dy19Se32Zn25", "electron_barrier_eV": 0.17, "hole_barrier_eV": 2.12, "interface_energy_J_per_m2": -4.34, "rough_electron_barriers_at_the_semiconductors_upper_and_lower_faces_from_the_field_in_its_middle_eV": [-0.49, 0.82], "k_mesh": [4, 4, 1], "largest_force_eV_per_angstrom": 0.081, "relaxation_settled": true, "thickest_mixed_layer_angstrom": 8.1, "contact_atoms": 19, "contact_atoms_over_3.6_angstrom_from_the_semiconductors": 1, "structure_from_the_learned_potential": {"lattice_angstrom": [[4.007, 5.667, 0.0], [-4.007, 5.667, 0.0], [-1.477, -4.797, 41.159]], "species": ["Dy", "Se", "Dy", "Dy", "Dy", "Se", "Se", "Dy", "Se", "Se", "Dy", "Dy", "Se", "Zn", "Zn", "Se", "Zn", "Se", "Zn", "Zn", "Zn", "Se", "Se", "Se", "Se", "Zn", "Zn", "Se", "Se", "Zn", "Zn", "Se", "Se", "Zn", "Zn", "Se", "Se", "Zn", "Zn", "Se", "Se", "Zn", "Zn", "Se", "Se", "Zn", "Zn", "Se", "Se", "Zn", "Zn", "Se", "Se", "Zn", "Zn", "Zn", "Se", "Se", "Dy", "Se", "Dy", "Dy", "Se", "Dy", "Se", "Zn", "Se", "Dy", "Dy", "Zn", "Dy", "Dy", "Dy", "Dy", "Dy", "Dy"], "cartesian_positions_angstrom": [[3.231, 3.263, -23.518], [1.01, 4.938, -22.221], [5.166, 7.76, -21.105], [1.189, 4.621, -18.188], [-0.845, 1.598, -15.642], [-0.978, 10.122, -15.963], [-0.846, 4.416, -16.164], [-0.88, 7.313, -16.337], [0.889, 7.243, -14.086], [-2.659, 7.282, -14.001], [-2.836, 4.427, -14.098], [1.044, 4.462, -13.749], [-0.598, 10.136, -12.035], [-1.035, 3.418, -11.895], [1.466, 3.248, -11.09], [1.989, 7.335, -10.166], [0.213, 5.48, -10.272], [-1.945, 6.898, -9.973], [3.867, 5.81, -9.941], [2.001, 8.524, -8.023], [-1.986, 8.45, -7.994], [-0.034, 9.934, -8.032], [0.036, 4.261, -8.044], [-2.004, 7.084, -6.011], [2.004, 7.084, -6.011], [0.0, 0.0, -6.011], [0.0, 5.667, -6.011], [0.0, 9.918, -4.007], [0.0, 4.25, -4.007], [-2.004, 8.501, -4.007], [-2.004, 2.834, -4.007], [-2.004, 7.084, -2.004], [2.004, 7.084, -2.004], [0.0, 0.0, -2.004], [0.0, 5.667, -2.004], [0.0, 9.918, 0.0], [0.0, 4.25, 0.0], [-2.004, 8.501, 0.0], [-2.004, 2.834, 0.0], [-2.004, 7.084, 2.004], [2.004, 7.084, 2.004], [0.0, 0.0, 2.004], [0.0, 5.667, 2.004], [0.0, 9.918, 4.007], [0.0, 4.25, 4.007], [2.004, 2.834, 4.007], [-2.004, 2.834, 4.007], [-2.004, 7.084, 6.011], [2.004, 7.084, 6.011], [0.0, 0.0, 6.011], [0.0, 5.667, 6.011], [0.044, 4.279, 8.088], [0.036, 10.011, 8.106], [-1.883, 8.501, 7.88], [1.977, 8.513, 7.987], [-0.186, 5.947, 9.813], [1.981, 7.284, 10.167], [-2.046, 7.353, 10.202], [2.346, 4.492, 10.404], [0.065, 4.583, 12.139], [-0.043, 1.734, 12.447], [0.211, 7.448, 12.53], [0.273, 10.255, 12.29], [2.11, 4.62, 14.226], [-1.934, 7.431, 14.34], [2.112, 7.445, 14.684], [0.335, 4.396, 16.51], [-1.795, 4.586, 14.362], [-0.072, 7.123, 16.529], [2.932, 4.138, 16.93], [0.249, 1.577, 16.56], [-2.168, 5.983, 20.282], [-2.574, 8.594, 22.316], [-1.22, 2.495, 20.714], [0.974, 5.156, 19.683], [-0.541, 5.734, 23.02]]}, "structure_relaxed_in_r2scan": {"lattice_angstrom": [[4.007, 5.667, 0.0], [-4.007, 5.667, 0.0], [-1.825, -4.654, 41.044]], "species": ["Dy", "Se", "Dy", "Dy", "Dy", "Se", "Se", "Dy", "Se", "Se", "Dy", "Dy", "Se", "Zn", "Zn", "Se", "Zn", "Se", "Zn", "Zn", "Zn", "Se", "Se", "Se", "Se", "Zn", "Zn", "Se", "Se", "Zn", "Zn", "Se", "Se", "Zn", "Zn", "Se", "Se", "Zn", "Zn", "Se", "Se", "Zn", "Zn", "Se", "Se", "Zn", "Zn", "Se", "Se", "Zn", "Zn", "Se", "Se", "Zn", "Zn", "Zn", "Se", "Se", "Dy", "Se", "Dy", "Dy", "Se", "Dy", "Se", "Zn", "Se", "Dy", "Dy", "Zn", "Dy", "Dy", "Dy", "Dy", "Dy", "Dy"], "cartesian_positions_angstrom": [[3.751, 3.306, -23.297], [-0.173, 6.319, -22.469], [5.137, 7.138, -21.467], [1.193, 4.428, -18.162], [-0.892, 1.624, -15.682], [-0.948, 10.139, -15.93], [-0.865, 4.427, -16.088], [-0.93, 7.314, -16.151], [0.924, 7.234, -14.039], [-2.767, 7.274, -13.94], [-2.869, 4.432, -14.061], [1.082, 4.462, -13.78], [-0.54, 10.005, -11.935], [-1.068, 3.402, -11.943], [1.431, 3.257, -11.083], [2.031, 7.319, -10.18], [0.238, 5.475, -10.251], [-1.936, 6.892, -9.966], [3.9, 5.772, -9.969], [2.013, 8.517, -8.056], [-1.977, 8.446, -8.016], [-0.02, 9.926, -8.009], [0.047, 4.256, -8.01], [-2.004, 7.084, -6.011], [2.004, 7.084, -6.011], [0.0, 0.0, -6.011], [0.0, 5.667, -6.011], [0.0, 9.918, -4.007], [0.0, 4.25, -4.007], [-2.004, 8.501, -4.007], [-2.004, 2.834, -4.007], [-2.004, 7.084, -2.004], [2.004, 7.084, -2.004], [0.0, 0.0, -2.004], [0.0, 5.667, -2.004], [0.0, 9.918, 0.0], [0.0, 4.25, 0.0], [-2.004, 8.501, 0.0], [-2.004, 2.834, 0.0], [-2.004, 7.084, 2.004], [2.004, 7.084, 2.004], [0.0, 0.0, 2.004], [0.0, 5.667, 2.004], [0.0, 9.918, 4.007], [0.0, 4.25, 4.007], [2.004, 2.834, 4.007], [-2.004, 2.834, 4.007], [-2.004, 7.084, 6.011], [2.004, 7.084, 6.011], [0.0, 0.0, 6.011], [0.0, 5.667, 6.011], [0.066, 4.256, 8.022], [0.051, 9.998, 8.072], [-1.861, 8.49, 7.916], [1.988, 8.492, 8.039], [-0.121, 5.825, 9.862], [2.181, 7.317, 10.158], [-1.899, 7.372, 10.201], [2.408, 4.523, 10.486], [0.196, 4.463, 12.252], [0.132, 1.626, 12.349], [0.312, 7.343, 12.397], [0.39, 10.158, 12.282], [2.282, 4.531, 14.292], [-1.8, 7.36, 14.295], [2.26, 7.396, 14.463], [0.417, 4.446, 16.513], [-1.718, 4.525, 14.344], [0.19, 7.22, 16.311], [3.214, 4.391, 17.236], [0.283, 1.644, 16.478], [-3.499, 6.046, 19.961], [-2.794, 8.501, 22.145], [-1.885, 2.853, 21.223], [0.883, 4.96, 19.602], [-0.831, 5.806, 22.755]]}}], "notes_on_the_results": {"notes": ["in cell 1 the two interfaces together are rich in the semiconductor's anions, as the search could choose among a face's endings and add atoms; a real contact with fewer to draw on could have another barrier", "at electron barriers under 0.22 eV the Fermi level is inside r²SCAN's own conduction band, whose electrons may hold the barrier up", "in its cell the two crystals have mixed, so the interface isn't abrupt: the barrier there is that of the mixed layer found, and not of the contact's own crystal and face, and the interface energy includes the heat of that reaction, as far as this thin cell and short search let it go", "the search could add or remove atoms at the chemical potentials given, as if from a reservoir, and the interface energy includes what that gained; had the two crystals been their only source, with pure elements left over, the same cells would give −3.29 J/m², or less if those elements reacted in turn", "in cell 1 the thin contact has sheared, changed its structure or lost its order, as most atoms in its middle have left its crystal's sites, and the interface energy includes what that gained", "the calculated gap is 0.2 to 0.4 eV narrower than the measured one"]}, "run_times": ["structure search with the learned potential PET-MAD, 4 runs (76 to 197 atoms): 286 to 831 s each on 16 vCPUs (AMD EPYC).", "r²SCAN relaxation in our DFT code (76 atoms): 125 s on 16 vCPUs (AMD EPYC).", "r²SCAN single point in our DFT code (76 atoms): 407 s on 16 vCPUs (Intel Xeon)."]}